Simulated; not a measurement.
{"formula": "BiCuNpO6", "space_group": "Cc", "property": "magnetic ground state among collinear orders", "method": {"name": "r²SCAN+U (U = 3 eV on Cu)", "program": "dft", "known_error": "It can choose the wrong order, or give one to a crystal that really has none, and on three antiferromagnets of divalent Cu in our tests, r²SCAN with a U made the strongest coupling 1.3 to 1.9 times the measured one."}, "notes": ["The moments are spins alone, and a site's is that within a sphere whose radius is about 0.4 of its atom's shortest bond.", "A label such as O4 counts that element's sites, in the structure's order.", "The values with spin–orbit coupling rest on a further run, with no atom moved and the spins started along c. All the others leave it out.", "In our tests on ten oxides and oxychlorides of divalent Cu, the gap in r²SCAN with a U missed measured ones by 0.4 eV on average, and was from 1.0 too narrow to 0.4 too wide.", "With spin–orbit coupling a gap in r²SCAN+U is usually too narrow, so it needn't be nearer the real one than the gap without.", "Where Cu is beyond divalent, the gap and the moments can be false: r²SCAN with a U gave both to LaCuO₃, whose films are paramagnetic metals (Wang et al., arXiv:2504.07369, 2025).", "With a U, an order of the d orbitals can distort a crystal far more than it really does."], "caution": "Some of these results are doubtful; see the notes after them.", "values": {"magnetic_order": "antiferromagnetic", "kind_of_order_is_decided_in_this_method": true, "net_moment_μB_per_formula_unit": 0.0, "site_moments_μB": {"Cu": [0.67, -0.67], "O4": [0.06, -0.06], "O3": [0.07, -0.07], "O6": [0.06, -0.06], "O2": [0.07, -0.07]}, "with_spin_orbit": {"sizes_of_spin_moments_μB": {"Cu": 0.66}}, "without_it_on_the_same_k_points": {"sizes_of_spin_moments_μB": {"Cu": 0.67}}, "list_of_orders": [{"order": "the ground state's order (spins opposed in all of the Cu–Cu pairs at 5.27 Å, none at 5.76 Å, none at 5.97 Å and all at 6.00 Å)", "energy_meV_per_magnetic_atom": -3.2}, {"order": "spins opposed in all of the Cu–Cu pairs at 5.27 Å, half at 5.76 Å, half at 5.97 Å and half at 6.00 Å", "energy_meV_per_magnetic_atom": -3.1}, {"order": "spins opposed in all of the Cu–Cu pairs at 5.27 Å, all at 5.76 Å, all at 5.97 Å and none at 6.00 Å", "energy_meV_per_magnetic_atom": -2.9}, {"order": "spins opposed in half of the Cu–Cu pairs at 5.27 Å, half at 5.76 Å, half at 5.97 Å and half at 6.00 Å", "energy_meV_per_magnetic_atom": -2.2}, {"order": "parallel spins", "energy_meV_per_magnetic_atom": 0}]}, "structure": {"cell": {"a": 5.569, "b": 8.943, "c": 10.051, "beta": 92.5}, "sites": [["Bi", "4a", 0, 0.0019, 0], ["Cu", "4a", 0.0224, 0.3166, 0.7497], ["Np", "4a", 0.0139, 0.3451, 0.2483], ["O", "4a", 0.1541, 0.1964, 0.3642], ["O", "4a", 0.16, 0.4844, 0.8647], ["O", "4a", 0.1959, 0.1625, 0.8507], ["O", "4a", 0.3319, 0.3339, 0.1461], ["O", "4a", 0.3639, 0.3068, 0.6229], ["O", "4a", 0.3851, 0.0129, 0.1413]], "relaxed_in": "r²SCAN+U (U = 3 eV on Cu)", "starting_structure": "a calculated one from the Alexandria database"}, "ground_state": {"method": "r²SCAN+U", "program": "dft", "energy_above_hull_meV_per_atom": 90}, "notes_on_the_results": {"notes": ["By their coarse meshes of k-points, the list's energies can be several meV off.", "The crystal's relaxation began in space group P-31c with 18 atoms in the primitive cell, and didn't keep that symmetry.", "Spins are opposed in all of the Cu–Cu pairs at 5.27 Å and in none at 5.57 Å. The spins form alternating (1 0 −1) layers, 2.5 Å apart.", "This is the lowest state found from 12 collinear starts. The list's distances and energies, per Cu, are from rougher runs with fewer k-points, on the structure relaxed from parallel spins. With the two compared states relaxed and with the full k-points, this state lies 3.3 meV per Cu below parallel spins. The list leaves out further states, from −2.1 up.", "The electrons with a U may settle in several states, and this is the lowest that a search found in this cell. The orbitals with a U have less symmetry than the starting structure, and the atoms were free to follow.", "The ground state's band edges weren't searched for again with spin–orbit coupling, so its gap with that may be too wide."]}}